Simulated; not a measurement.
{"formula": "ScGeTaO6", "space_group": "P4_2nm", "property": "vacancy", "of": {"defect": "Ta vacancy", "charge": 0}, "method": {"name": "r²SCAN supercell, relaxed in a fixed cell", "program": "dft", "known_error": "In 25 pure metals the vacancy's energy was 0.3 eV from the measured one on average and up to 1.1 eV off, and five vacancies other than O's in compounds with a gap were 0.2 to 1.1 eV too low; no alloy or metallic compound was checked, and of magnetic compounds only two oxides, whose O vacancies were 0.3 and 0.9 eV too high."}, "notes": ["It is in a supercell of 90 atoms that repeats every 10.3 Å.", "In the compound the chemical potential of Ta is at most its element's, and wherever it is lower, the vacancy costs less by as much.", "Only the neutral defect was calculated, though in a crystal with a gap a charged one may cost less.", "The values leave out spin–orbit coupling.", "The remaining notes are on the crystal's structure and ground state.", "The gap in r²SCAN is typically 20 to 30% too narrow, by our tests."], "caution": "Some of these results are doubtful; see the notes after them.", "values": {"formation_energy_with_its_atom_put_in_its_element_eV": 16.41, "the_same_with_no_atom_moved_eV": 19.11, "element_as": "bcc Ta (space group Im-3m)", "change_of_net_moment_muB": 1.0}, "structure": {"cell": {"a": 4.649, "c": 9.135}, "sites": [["Sc", "2a", 0, 0, 0], ["Ge", "2a", 0, 0, 0.3303], ["Ta", "2a", 0, 0, 0.6673], ["O", "4c", 0.1836, 0.1836, 0.4898], ["O", "4c", 0.1962, 0.1962, 0.178], ["O", "4c", 0.208, 0.208, 0.8192]], "relaxed_in": "r²SCAN", "starting_structure": "a calculated one from the Alexandria database"}, "ground_state": {"method": "r²SCAN", "program": "dft", "energy_above_hull_meV_per_atom": 57, "magnetic_order": "none"}, "notes_on_the_results": {"notes": ["Those differ slightly, which adds to the error of any difference between the runs, and can by itself fail a check.", "Relaxing moves the nearest atoms: 6 O by between 0.85 Å inwards and 0.33 Å outwards. That counts only the distance from the site, and the whole move is up to 1.91 Å. The distances that shorten by 0.4 Å or more, to under 3.6 Å, are 1 O–O from 3.01 to 1.34 Å, 1 O–O from 2.90 to 1.35 Å, 1 O–Sc from 4.81 to 3.09 Å, 1 O–Ta from 4.21 to 3.55 Å, 1 Ge–O from 3.74 to 3.04 Å, 1 Ge–O from 4.68 to 3.15 Å and 5 more, which may include new bonds.", "The crystal's gap in r²SCAN is 2.91 eV, and the vacancy leaves 1.0 empty states in it, about 1.0 eV above the valence band. Its filled levels lie up to about 0.2 eV above the valence band.", "Many real oxides, nitrides and halides trap a hole on one or two anions beside a cation's vacancy, and a functional without exact exchange tends to spread it. So such a vacancy's empty levels may lie much deeper in the gap, and nothing here shows that it is a shallow acceptor.", "A learned potential (PET-OMat) gave DFT its first guess. It also pushed the atoms around this vacancy to look for other minima, and the lowest that it reached in that way led DFT to a higher form. Nine further starting structures for DFT had a new bond or two between the vacancy's anions, or one anion moved into the empty site. One of the second kind gave the lowest form. Also relaxed: the same site from a pushed guess, 0.26 eV higher (its largest move is O's 1.91 Å and its shortest new contact is O–O at 1.44 Å); the same site from a starting structure with an anion in the empty site, 0.30 eV higher (its largest move is O's 1.65 Å and its shortest new contact is O–O at 1.28 Å); the same site from a starting structure with bonded anions, 0.35 eV higher (its largest move is O's 1.52 Å, its shortest new contact is O–O at 1.30 Å and its highest filled level lies about 0.3 eV above the valence band); the same site from a starting structure with bonded anions, 0.52 eV higher; the same site from a starting structure with bonded anions, 1.01 eV higher; the same site from a starting structure with bonded anions, 1.16 eV higher; the same site from a starting structure with bonded anions, 1.67 eV higher; the same site from the undistorted crystal, 1.74 eV higher."]}, "run_times": {"this_property": ["The learned potential PET-OMat, relaxations of a supercell with a vacancy (89 atoms, 1 defect position): 2.2 min on 16 vCPUs (AMD EPYC).", "r²SCAN relaxation in a fixed cell, 23 runs (8 k-points): from 42 s (90 atoms, 6 steps) to 3.0 min (89 atoms, spin-polarised, 16 steps) on 16 vCPUs (AMD EPYC), summing to 38 min.", "r²SCAN single point, 27 runs (89 atoms, spin-polarised): from 36 s to 2.0 min (both of those: 8 k-points) on 16 vCPUs (AMD EPYC), summing to 26 min.", "r²SCAN single point, 2 runs (18 atoms): 13 s (40 k-points) and 28 s (90 k-points) on 4 vCPUs (AMD EPYC).", "r²SCAN single point (89 atoms, 8 k-points, spin-polarised): 3.2 min on 16 vCPUs (AMD EPYC).", "Together these used 19 vCPU-hours.", "Its runs, timed or not, include those on the perfect crystal, but not any shared ones behind its element's energy."]}}